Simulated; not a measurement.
{"formula": "Tl3CeMn2Se6", "space_group": "C2/m", "property": "magnetic ground state among collinear orders", "method": {"name": "r²SCAN+rVV10", "program": "dft", "known_error": "On compounds of Ce, Yb and the actinides in our tests, it told rightly whether a magnet has a net moment or is an antiferromagnet in 29 of 41, and gave moments to 30 of 43 that have no magnetic order. Its competing phases and elements may have used any of our builds. Put on one zero, their energies agreed within 0.13 meV per atom in nine of ten, but about one magnetic run in fifty ended in another state."}, "notes": ["The moments are spins alone, and a site's is that within a sphere whose radius is about 0.4 of its atom's shortest bond.", "A label such as Se1 counts that element's sites, in the structure's order.", "The values with spin–orbit coupling rest on a further run, with no atom moved and the spins started along c. All the others leave it out.", "The polarisation is averaged over about 0.1 eV.", "Moments that are too large can reverse the polarisation's sign, as they do in iron.", "r²SCAN leaves the 4f electron of trivalent Ce at the Fermi level, which can make an insulator a metal. A partly filled 4f shell has several states in r²SCAN, and a calculation can end in one that is up to 0.1 eV per atom above the lowest.", "In our tests, without rVV10, r²SCAN made most magnetic metals' net moments too large, a few by over half. A weak moment can be several times too large, and even a large one may not be real.", "Without a U, r²SCAN+rVV10 can turn an insulating sulfide or selenide with moments into a metal, as r²SCAN did GaV₄S₈ in our tests, though most such metals had no gap in HSE06 either.", "The moment on Ce is the spin alone, without the orbital moment, which opposes the spin and is usually larger."], "caution": "Some of these results are doubtful; see the notes after them.", "values": {"magnetic_order": "ferromagnetic", "kind_of_order_is_decided_in_this_method": true, "net_moment_μB_per_formula_unit": 9.01, "magnetisation_T": 0.34, "site_moments_μB": {"Ce": 0.39, "Mn": 4.17, "Se1": -0.06, "Se2": -0.05}, "spin_polarisation_at_fermi_level_percent": 95, "with_spin_orbit": {"sizes_of_spin_moments_μB": {"Ce": 0.36, "Mn": 4.17}, "net_spin_moment_μB_per_formula_unit": 8.98}, "without_it_on_the_same_k_points": {"sizes_of_spin_moments_μB": {"Ce": 0.39, "Mn": 4.17}, "net_spin_moment_μB_per_formula_unit": 9.0}, "list_of_orders": [{"order": "parallel spins", "energy_meV_per_magnetic_atom": 0}, {"order": "spins opposed in none of the Mn–Mn pairs at 3.95 Å and half at 7.93 Å", "energy_meV_per_magnetic_atom": 16.0}, {"order": "spins opposed in none of the Mn–Mn pairs at 3.95 Å and all at 7.93 Å", "energy_meV_per_magnetic_atom": 34}, {"order": "spins opposed in 2/3 of the Mn–Mn pairs at 3.95 Å and all at 7.93 Å (0.1 μB on Ce)", "energy_meV_per_magnetic_atom": 41}, {"order": "spins opposed in all of the Mn–Mn pairs at 3.95 Å and none at 7.93 Å (no moment on Ce)", "energy_meV_per_magnetic_atom": 73}]}, "structure": {"cell": {"a": 6.897, "b": 11.774, "c": 7.947, "beta": 106.84}, "sites": [["Tl", "2a", 0, 0, 0], ["Tl", "4g", 0, 0.3414, 0], ["Ce", "2d", 0, 0.5, 0.5], ["Mn", "4h", 0, 0.1681, 0.5], ["Se", "4i", 0.2071, 0, 0.6916], ["Se", "8j", 0.2409, 0.3219, 0.7011]], "relaxed_in": "r²SCAN+rVV10", "starting_structure": "a calculated one from the Alexandria database"}, "ground_state": {"method": "r²SCAN+rVV10", "program": "dft", "energy_above_hull_meV_per_atom": 29}, "notes_on_the_results": {"notes": ["By their coarse meshes of k-points, the list's energies can be several meV off.", "This is the lowest state found from 15 collinear starts. The list's distances and energies, per Mn, are from rougher runs with fewer k-points, on the structure relaxed from parallel spins. With the two compared states relaxed and with the full k-points, the best other state of short period (spins opposed in none of the pairs at 3.95 Å and all at 7.93 Å) lies 21 meV per Mn higher. An order that turns over less often, as with two layers up and two down, or unevenly, as with one spin in four, lies closer to parallel spins, at +12.9 meV per Mn with the full k-points, but isn't counted as the best other state. The list leaves out further states, from +45 up.", "It isn't a half-metal: the minority spin has a gap of 0.55 eV, but the Fermi level lies 0.09 eV below it."]}}